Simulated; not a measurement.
{"formula": "YMn2Si", "space_group": "R3m", "property": "orbital make-up of the electronic states", "method": {"name": "r²SCAN, with Löwdin's projections of the states", "program": "our DFT code", "known_error": "In our tests on 61 crystals, our DFT code and VASP agreed within 0.05 eV on a centre and 1 point on a share nine times in ten, but another choice of orbitals often changes a share by 10 to 60% of itself, and typically moves a centre by 0.1 eV, or by 0.3 for an early metal's d and 0.7 for a metal's p."}, "notes": ["Our DFT code projects the states on free atoms' orbitals, made orthogonal by Löwdin's method, and our own script averages over energy, so counts and shares are approximate.", "A shell's centre is the mean energy of the middle 80% of its filled states, over all its element's atoms, and its marks are the means around their 10% and 90% points. Its count includes its share of the bonds, so a formally empty shell has one too.", "Energies are from the Fermi level, and states are counted down to −12 eV, or −17 for Y 4d and Si 3p. A shell may have gaps between its marks, so its centre is a mean and needn't be a level. Weight in a distant band can pull a mark far out, and the centre too.", "Densities of states are of both spins, and are converged to about 5%, except beside narrow peaks and in dips. Those at the Fermi level are averaged over about 0.1 eV, so beside a steep edge they take in its tail.", "The rest of the states lies in shells that aren't named, such as most elements' outer s, or in no orbital, as between the atoms. Most metals' empty p shells aren't projected on, so their neighbours' counts and shares take in part of that weight.", "The d shell of Y is wide enough to take in part of the neighbours' states, so its weight in the filled states and at the Fermi level can be too high.", "The remaining notes are on the crystal's structure and ground state.", "r²SCAN can give a metal moments that are too large, or that the real one lacks, and can choose the wrong order.", "r²SCAN's large moments on Mn made several metals' volumes over 5% too large in our tests."], "values": {"filled_shells": {"Y 4d": {"electrons_per_atom": 2.2, "centre_eV": -2.19, "lower_mark_eV": -6.1, "upper_mark_eV": -0.5}, "Mn 3d": {"electrons_per_atom": 5.7, "centre_eV": -3.49, "lower_mark_eV": -4.7, "upper_mark_eV": -1.5}, "Si 3p": {"electrons_per_atom": 3.4, "centre_eV": -3.35, "lower_mark_eV": -5.6, "upper_mark_eV": -1.4}}, "states_at_the_fermi_level_per_eV_per_atom": 0.44, "mean_states_per_eV_per_atom_in_ranges_from_the_fermi_level": {"−1.5 to 0 eV": 0.47, "−0.3 to 0 eV": 0.24, "0 to 0.3 eV": 0.94, "0 to 1.5 eV": 1.21}, "shares_at_the_fermi_level_percent": {"Mn 3d": 61, "Y 4d": 21, "Si 3p": 5, "the rest": 13}, "states_at_the_fermi_level_per_eV_per_atom_of_its_element": {"Y 4d": 0.37, "Mn 3d": 0.54, "Si 3p": 0.096}}, "structure": {"cell": {"a": 4.106, "c": 15.185}, "sites": [["Y", "3a", 0, 0, 0], ["Mn", "3a", 0, 0, 0.2011], ["Mn", "3a", 0, 0, 0.5034], ["Si", "3a", 0, 0, 0.7906]], "relaxed_in": "r²SCAN", "starting_structure": "a calculated one from the Alexandria database"}, "ground_state": {"method": "r²SCAN", "program": "our DFT code", "energy_above_hull_meV_per_atom": 102, "magnetic_order": "antiferromagnetic"}, "notes_on_the_results": {"notes": ["Within 1.5 eV of the Fermi level the density of states, per eV and atom and averaged over about 0.1 eV, is highest (1.51) at +1.15 eV. Within 1.5 eV of the Fermi level it is lowest (0.19) at −0.25 eV."]}, "run_times": {"this_property": ["Our DFT code, r²SCAN single point with density of states (8 atoms, 10×10×10 k-mesh, 19×19×19 k-mesh for the density of states, spin-polarised): 51 s on 16 vCPUs (AMD EPYC)."]}}